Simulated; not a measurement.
{"formula": "Y4MgIr", "space_group": "F-43m", "property": "Bader charges", "method": {"name": "r²SCAN, with Bader's analysis of the density", "program": "our DFT code", "known_error": "In our tests on over 100 crystals, our DFT code's and VASP's mean charges of an element differed by 0.01 e in the median, and by about 0.3 e at most, in perchlorates, where our DFT code's match a calculation with all the electrons."}, "notes": ["Sites are numbered by element in the order of the structure's list, and are given only where an element's atoms differ by 0.05 e or more.", "A Bader charge is not an oxidation state: in a salt it's usually smaller, and in an alloy it also counts how the atoms share the space.", "Our own script averages the atoms' charges, and gives any maximum of the density on a bond between two like atoms of a non-metal or metalloid to those atoms.", "Electrons between the atoms, as in an electride, count as an atom's unless the density has a maximum there.", "The values leave out spin–orbit coupling."], "caution": "Some of these results are doubtful; see the notes after them.", "structure": {"cell": {"a": 13.793}, "sites": [["Y", "16e", 0.0953, 0.0953, 0.0953], ["Y", "24f", 0.3124, 0, 0], ["Y", "24g", 0.5616, 0.25, 0.25], ["Mg", "16e", 0.3288, 0.3288, 0.3288], ["Ir", "16e", 0.8906, 0.8906, 0.8906]], "relaxed_in": "r²SCAN", "starting_structure": "a calculated one from the Materials Project"}, "values": {"mean_charges_e": {"Y": 1.04, "Mg": null, "Ir": -3.01}, "charges_of_unlike_sites_e": {"Y1": 1.36, "Y2": 0.65, "Y3": 1.21}, "mean_basin_volumes_Å3": {"Y": 22.9, "Mg": 30.4, "Ir": 38.8}, "electrons_outside_the_atoms_per_formula_unit": null}, "ground_state": {"method": "r²SCAN", "program": "our DFT code", "energy_above_hull_meV_per_atom": 1, "magnetic_order": "none"}, "notes_on_the_results": {"notes": ["The density has maxima away from the nuclei, whose 0.32 electrons per formula unit belong to no atom.", "Some are so faint that a small change of the density could remove them. Mg has −0.83 e with them and about −1.07 without, so its charge is not settled."]}, "run_times": {"this_property": ["Our DFT code, r²SCAN single point with Bader charges (24 atoms, 5×5×5 k-mesh): 71 s on 4 vCPUs (Intel Xeon)."]}}